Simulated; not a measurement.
{"formula": "KLiRu2O8", "space_group": "C2/m", "property": "electric field gradients and quadrupole couplings", "method": {"name": "r²SCAN", "program": "dft", "known_error": "In our tests on 74 crystals, none a known magnet or with a U, 83 quadrupole couplings lay typically 10% from the measured ones, but small ones can be far off, and in four salts with nearly degenerate d orbitals Fe's Mössbauer splittings were mostly 1.6 to 3 times too large."}, "notes": ["The gradients are for atoms at rest. Vzz is the tensor's principal value of largest size. A coupling is the size of eQVzz/h, for the isotope's tabulated quadrupole moment Q (Stone, IAEA, INDC(NDS)-0833, 2021). A site's number counts its element's sites in the structure's order.", "The gradients are those of the magnetic state, whose order, uneven filling of the orbitals or slight distortion can give a site a gradient or an asymmetry that the structure's symmetry forbids. Where it makes a site's atoms differ, the largest is given. An NQR line leaves out the hyperfine field of that order, which would split it.", "The remaining notes are on the crystal's structure and ground state.", "Without a U, r²SCAN can turn an insulating oxide or halide with moments into a metal.", "r²SCAN can give a metal moments that are too large, or that the real one lacks, and can choose the wrong order."], "caution": "Some of these results are doubtful; see the notes after them.", "values": {"sites": {"K": {"Vzz_1e21_V_per_m2": -2.68, "asymmetry": 0.07, "isotope": "39K", "quadrupole_coupling_size_MHz": 3.9, "highest_NQR_line_MHz": 1.95}, "Li": {"Vzz_1e21_V_per_m2": -0.05, "asymmetry": 0.85, "Vzz_axis": "towards a neighbouring O", "isotope": "7Li", "quadrupole_coupling_size_MHz": 0.047, "highest_NQR_line_MHz": 0.026}, "Ru": {"Vzz_1e21_V_per_m2": -4.67, "asymmetry": 0.02, "isotope": "101Ru", "quadrupole_coupling_size_MHz": 52.0, "highest_NQR_line_MHz": 15.6}, "O1": {"Vzz_1e21_V_per_m2": 6.77, "asymmetry": 0.69, "isotope": "17O", "quadrupole_coupling_size_MHz": 4.19, "highest_NQR_line_MHz": 1.17}, "O2": {"Vzz_1e21_V_per_m2": 7.28, "asymmetry": 0.47, "isotope": "17O", "quadrupole_coupling_size_MHz": 4.51, "highest_NQR_line_MHz": 1.3}, "O3": {"Vzz_1e21_V_per_m2": 8.06, "asymmetry": 0.33, "isotope": "17O", "quadrupole_coupling_size_MHz": 4.99, "highest_NQR_line_MHz": 1.47}}}, "structure": {"cell": {"a": 8.445, "b": 5.829, "c": 7.689, "beta": 96.92}, "sites": [["K", "2a", 0, 0, 0], ["Li", "2c", 0, 0, 0.5], ["Ru", "4i", 0.3865, 0, 0.7116], ["O", "4i", 0.2415, 0, 0.5357], ["O", "4i", 0.3153, 0, 0.9123], ["O", "8j", -0.0006, 0.2556, 0.3023]], "relaxed_in": "r²SCAN", "starting_structure": "a calculated one from the Alexandria database"}, "ground_state": {"method": "r²SCAN", "program": "dft", "energy_above_hull_meV_per_atom": 52, "magnetic_order": "ferromagnetic", "kind_of_order_is_decided_in_this_method": false}, "notes_on_the_results": {"notes": ["At K, Ru, O1, O2 and O3, a coarser mesh of k-points may change the gradient by up to a quarter, or by 0.04 × 10²¹ V/m² where it is small.", "Where the asymmetry is near 1, Vzz's sign and axis say little.", "The remaining notes are on the crystal's structure and ground state.", "The magnetic order is undecided, since the lowest states are too close to rank with confidence.", "The ground state leaves out spin–orbit coupling, which is strong on Ru, and can change or remove the moments, and with them the order and any gap."]}, "run_times": {"this_property": ["r²SCAN single point with electric field gradients, 2 runs (12 atoms, spin-polarised): 23 s (480 k-points) and 1.9 min (1,080 k-points) on 16 vCPUs."]}}